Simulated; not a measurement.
{"material": "amorphous Ta₇₀Ge₁₆Pb₉Ti₅ oxide", "family": "optical oxide films and glasses", "design": {"base": "Ta", "second": "Pb", "second_percent": 9, "third": "Ti", "third_percent": 5, "fourth": "Ge", "fourth_percent": 16}, "nominal_atomic_percent": {"Ge": 4.91, "O": 69.33, "Pb": 2.76, "Ta": 21.47, "Ti": 1.53}, "method": "One cell of this glass, which learned potentials quenched from the melt and DFT then relaxed. One cell's values scatter about the glass's. Springs kept the hot anions from pairing. So fast a quench leaves more disorder than a real glass has, and the composition may really crystallise or unmix. VASP then calculated the cells in r²SCAN+rVV10 at one k-point, without spin. A cell counts as relaxed if no force is over 0.15 eV/Å. A learned potential proposes how the ions follow a strain or a field, and directions in which it slides are pinned. That can leave one cell's modulus a fifth too high. The moduli are Voigt's averages, an upper bound. Neighbours are counted within 1.32 times the cation's usual distance to its three nearest anions, and their means are over the cations. The mean bond length averages each kind of bond's median. The formation energy is from the elements' crystals and molecules, whose runs had their own cutoff and k-meshes, with no correction. The electrons' responses are plain r²SCAN's. The spectrum is of independent electrons on a finer mesh, with the empty bands raised by HSE06's shift. Tauc's line is fitted where α is 30,000 to 200,000 per cm, and no gap is given where it ends well below the cells' lowest transitions. The index is at 633 nm, from ε∞ in a finite field, with that spectrum's dispersion.", "check_against_measurements": {"summary": "Against measurements on dense films and bulk glasses of oxides and oxynitrides, this method's mean error, and its root-mean-square error in a change, were: density 1% low and 5% (45 cases); Young's modulus 18% low and 21% (29 cases); index 1% high and 3% (34 cases); dielectric constant κ 3% low and 37% (76 cases); Tauc gap 13% low and 23% (31 cases, and 1 with no value). Over amorphous materials of all sorts, they were 1% high and 2% for 50 bond lengths, and 1% high and 13% for 53 coordination numbers. No formation energy or thermal conductivity was compared.", "properties": {"density": {"bar": "met", "least_change_taken_as_resolved": "12%"}, "Young's modulus": {"bar": "missed, with an error in a change of 21% (23% among films), against a bar of 11% and 64% for predicting no change", "least_change_taken_as_resolved": "26%"}, "refractive index": {"bar": "missed, with an error in a change of 4.1% among films, against a bar of 3.5% and 19% for predicting no change", "least_change_taken_as_resolved": "7%"}, "dielectric constant κ": {"bar": "missed, with an error in a change of 37% (45% among films), against a bar of 15% and 90% for predicting no change", "least_change_taken_as_resolved": "57%"}, "Tauc gap": {"bar": "missed, with an error in a change of 23%, against a bar of 9% and 39% for predicting no change", "least_change_taken_as_resolved": "26%"}, "mean bond length": {"bar": "missed, with an error in a change of 2.7% among films, against a bar of 2% and 22% for predicting no change", "least_change_taken_as_resolved": "4%"}, "mean coordination number": {"bar": "missed, with an error in a change of 13% (15% among films), against a bar of 10% and 69% for predicting no change", "least_change_taken_as_resolved": "17%"}}}, "atoms_in_the_cell": {"Ge": 5, "O": 71, "Pb": 2, "Ta": 22, "Ti": 2}, "density_g_per_cm3": 6.832, "youngs_modulus_gpa": 84.179, "mean_coordination": 5.226, "mean_bond_length_angstrom": 1.96, "formation_energy_ev_per_atom": -2.793, "static_dielectric_constant": 17.095, "refractive_index": 2.05, "tauc_gap_ev": 4.625, "bulk_modulus_gpa": 64.537, "shear_modulus_gpa": 32.816, "electronic_dielectric_constant": 4.039, "hse06_gap_between_levels_at_gamma_ev": 4.488, "failures": [], "structure_from_the_learned_potential": {"cubic_cell_side_angstrom": 11.381, "positions_angstrom": {"Ge": [[8.362, 9.626, 8.004], [2.273, 8.054, 0.751], [9.083, 6.979, 4.141], [7.186, 2.76, 9.999], [6.293, 1.654, 2.056]], "O": [[2.758, 4.515, 8.981], [10.017, 5.53, 4.235], [3.585, 2.028, 9.478], [7.399, 6.494, 4.134], [8.972, 10.994, 7.09], [2.924, 5.884, 6.377], [4.493, 8.524, 7.509], [5.114, 4.964, 4.353], [7.744, 9.975, 9.58], [7.063, 8.933, 7.118], [9.441, 8.1, 2.776], [1.443, 10.398, 3.793], [8.413, 2.446, 11.277], [11.011, 10.803, 1.663], [4.286, 10.12, 2.651], [1.597, 6.623, 0.026], [9.858, 4.706, 11.232], [3.445, 10.6, 8.725], [2.481, 0.994, 6.761], [10.167, 10.436, 4.328], [1.948, 0.739, 1.16], [0.007, 2.301, 11.362], [7.276, 6.931, 11.176], [5.767, 8.756, 4.655], [5.313, 4.735, 7.352], [1.48, 5.55, 4.002], [8.771, 1.317, 4.893], [1.04, 2.188, 8.317], [8.267, 9.714, 0.654], [0.58, 1.047, 5.24], [1.181, 0.097, 9.928], [9.284, 7.958, 5.56], [9.859, 0.173, 10.698], [6.841, 0.511, 0.88], [3.858, 7.617, 1.419], [2.884, 3.468, 0.483], [3.105, 1.33, 3.773], [10.296, 2.117, 6.836], [11.308, 5.631, 1.814], [5.142, 2.579, 5.672], [2.576, 3.373, 5.777], [9.751, 8.526, 8.08], [3.721, 10.356, 5.612], [9.939, 7.567, 0.134], [10.035, 3.301, 2.381], [0.086, 10.21, 6.597], [6.186, 11.376, 6.317], [6.396, 8.083, 1.866], [0.151, 5.725, 9.472], [4.595, 5.58, 10.646], [4.639, 2.04, 1.746], [6.427, 1.062, 3.663], [7.214, 1.094, 9.463], [5.631, 3.14, 10.66], [0.614, 4.456, 7.18], [8.25, 5.475, 1.94], [1.442, 3.217, 2.757], [7.868, 4.084, 9.173], [5.572, 5.519, 1.785], [9.047, 4.949, 6.827], [0.386, 8.136, 4.633], [7.696, 2.591, 6.763], [11.045, 3.449, 4.98], [0.835, 7.226, 6.897], [7.094, 3.244, 2.012], [5.04, 8.233, 10.365], [3.28, 7.792, 4.144], [2.534, 9.19, 10.85], [1.079, 8.477, 1.936], [2.522, 7.318, 8.871], [7.664, 3.738, 4.48]], "Pb": [[7.223, 5.852, 8.004], [10.319, 3.349, 9.34]], "Ta": [[0.236, 0.548, 0.113], [5.442, 9.568, 6.243], [3.642, 8.753, 9.266], [9.116, 3.504, 5.765], [1.954, 6.954, 5.036], [0.012, 4.395, 3.269], [10.855, 8.485, 6.499], [6.758, 4.958, 3.196], [3.888, 3.808, 10.375], [2.44, 0.836, 8.701], [0.965, 2.669, 6.459], [11.307, 9.571, 3.036], [10.121, 0.352, 5.777], [5.447, 6.848, 0.393], [1.574, 5.748, 8.2], [8.029, 11.37, 10.847], [2.779, 2.123, 1.994], [2.412, 0.12, 4.96], [4.299, 4.315, 5.905], [8.224, 7.984, 1.129], [6.719, 1.572, 5.483], [11.109, 6.158, 0.017]], "Ti": [[4.735, 8.606, 3.024], [8.843, 3.828, 1.185]]}}, "structure_relaxed_by_dft": {"cubic_cell_side_angstrom": 11.334, "positions_angstrom": {"Ge": [[8.324, 9.578, 7.999], [2.259, 8.013, 0.747], [9.028, 6.946, 4.15], [7.142, 2.74, 9.932], [6.252, 1.623, 2.078]], "O": [[2.76, 4.493, 8.916], [9.938, 5.47, 4.234], [3.606, 2.027, 9.437], [7.343, 6.474, 4.093], [8.948, 10.939, 7.079], [2.909, 5.88, 6.372], [4.455, 8.435, 7.467], [5.076, 4.939, 4.326], [7.683, 9.93, 9.566], [7.028, 8.863, 7.12], [9.425, 8.058, 2.773], [1.413, 10.346, 3.745], [8.377, 2.362, 11.213], [10.937, 10.751, 1.635], [4.276, 10.11, 2.672], [1.622, 6.551, 0.037], [9.838, 4.656, 11.178], [3.49, 10.574, 8.673], [2.462, 0.994, 6.712], [10.104, 10.382, 4.326], [1.97, 0.674, 1.116], [0.027, 2.259, 11.31], [7.258, 6.906, 11.117], [5.784, 8.731, 4.631], [5.312, 4.794, 7.357], [1.462, 5.527, 3.986], [8.718, 1.318, 4.877], [1.064, 2.218, 8.292], [8.274, 9.692, 0.67], [0.578, 1.054, 5.184], [1.172, 0.055, 9.82], [9.222, 7.931, 5.566], [9.83, 0.136, 10.592], [6.807, 0.468, 0.92], [3.854, 7.613, 1.414], [2.829, 3.466, 0.467], [3.104, 1.327, 3.741], [10.26, 2.114, 6.816], [11.243, 5.606, 1.807], [5.129, 2.581, 5.747], [2.587, 3.387, 5.745], [9.734, 8.504, 8.076], [3.696, 10.298, 5.602], [9.915, 7.547, 0.112], [9.971, 3.258, 2.378], [0.132, 10.21, 6.58], [6.16, 11.317, 6.348], [6.384, 8.058, 1.853], [0.153, 5.698, 9.41], [4.573, 5.588, 10.571], [4.617, 2.035, 1.701], [6.337, 1.065, 3.701], [7.126, 1.072, 9.395], [5.618, 3.152, 10.658], [0.596, 4.462, 7.112], [8.211, 5.434, 1.913], [1.412, 3.169, 2.742], [7.842, 4.097, 9.173], [5.531, 5.486, 1.758], [9.001, 4.969, 6.826], [0.364, 8.106, 4.608], [7.701, 2.585, 6.79], [10.994, 3.423, 4.957], [0.843, 7.227, 6.861], [7.068, 3.21, 2.02], [5.046, 8.244, 10.329], [3.275, 7.773, 4.115], [2.501, 9.169, 10.809], [1.048, 8.408, 1.925], [2.496, 7.3, 8.861], [7.593, 3.717, 4.498]], "Pb": [[7.211, 5.912, 8.042], [10.278, 3.314, 9.258]], "Ta": [[0.246, 0.5, 0.075], [5.415, 9.515, 6.23], [3.637, 8.739, 9.23], [9.079, 3.533, 5.745], [1.943, 6.943, 5.011], [0.012, 4.369, 3.245], [10.815, 8.486, 6.474], [6.715, 4.923, 3.158], [3.871, 3.797, 10.331], [2.448, 0.844, 8.646], [0.979, 2.676, 6.418], [11.216, 9.508, 3.005], [10.085, 0.364, 5.758], [5.422, 6.835, 0.375], [1.597, 5.743, 8.139], [7.993, 0.018, 10.807], [2.755, 2.091, 1.953], [2.396, 0.105, 4.908], [4.306, 4.324, 5.909], [8.212, 7.954, 1.117], [6.703, 1.569, 5.519], [11.074, 6.126, 11.322]], "Ti": [[4.748, 8.587, 3.018], [8.811, 3.783, 1.16]]}}, "run_times": ["melt and quench on the learned potential PET-MAD-S 1.6 (with VASP's single points, to correct its pressure), 6 runs (101 to 104 atoms): 8,458 to 15,700 s each on 4 vCPUs (AMD EPYC, Intel Xeon).", "r²SCAN+rVV10 relaxation in VASP, 6 runs (101 to 104 atoms): 1,660 to 5,478 s each on 16 vCPUs (AMD EPYC, Intel Xeon).", "r²SCAN response to a field in VASP, 4 runs (101 to 104 atoms): 1,625 to 3,598 s each on 16 vCPUs (AMD EPYC, Intel Xeon).", "r²SCAN+rVV10 force constants in VASP, 4 runs (101 to 104 atoms): 1,223 to 2,710 s each on 16 vCPUs (AMD EPYC).", "r²SCAN+rVV10 elastic constants in VASP, 5 runs (101 to 104 atoms): 1,938 to 4,095 s each on 16 vCPUs (AMD EPYC, Intel Xeon).", "HSE06 levels in VASP, 4 runs (101 to 104 atoms): 320 to 483 s each on 16 vCPUs (AMD EPYC, Intel Xeon).", "r²SCAN optical spectrum in VASP, 4 runs (101 to 104 atoms): 911 to 1,102 s each on 16 vCPUs (AMD EPYC).", "r²SCAN response to a field in VASP (again, by damped steps, as the Born charges had missed their sum rule), 2 runs (101 to 104 atoms): 5,296 to 5,892 s each on 16 vCPUs (AMD EPYC).", "r²SCAN+rVV10 elastic constants in VASP, with no result: 2,485 s on 16 vCPUs (AMD EPYC)."]}